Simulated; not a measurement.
{"formula": "CaCo4Zn8", "space_group": "I4/mmm", "property": "plasma frequency and Fermi velocity", "method": {"name": "r²SCAN", "program": "The DFT code and BoltzTraP2 26.3.1", "known_error": "In our tests on 28 metals, its plasma frequencies missed the measured ones by 13% in the median and were mostly too high, most of all in the magnets Fe and FeSn, at 1.7 and 2.6 times the measured."}, "notes": ["BoltzTraP2 interpolated the bands from 1881 irreducible k-points. The sums over the Fermi surface are at 300 K, without spin–orbit coupling. The plasma frequency is Drude's, unscreened. All electrons are taken to have one mean free path λ, which isn't calculated. Correlations that make electrons heavier are left out.", "These are the figures of the magnetic order that is given, and can change much with that order.", "The remaining notes are on the crystal's structure and ground state.", "r²SCAN puts the magnetic metals Cr, Fe and Co too low in energy beside many of their compounds, so one that has been made can seem unstable, most of all where that element is among its competing phases.", "r²SCAN can give a metal moments that are too large, or that the real one lacks, and can choose the wrong order."], "values": {"plasma_frequency_eV": 4.54, "rms_fermi_velocity_1e5_m_per_s": 6.07, "resistivity_times_mean_free_path_1e-16_ohm_m2": 16.1, "lowest_plasma_frequency_eV": 3.68, "highest_plasma_frequency_eV": 4.92, "resistivity_times_mean_free_path_along_best_axis_1e-16_ohm_m2": 14.0, "resistivity_times_mean_free_path_along_worst_axis_1e-16_ohm_m2": 23.4, "spin_polarisation_of_current_percent": 68}, "structure": {"cell": {"a": 8.668, "c": 4.882}, "sites": [["Ca", "2a", 0, 0, 0], ["Co", "8f", 0.25, 0.25, 0.25], ["Zn", "8i", 0.3367, 0, 0], ["Zn", "8j", 0.2704, 0.5, 0]], "relaxed_in": "r²SCAN", "starting_structure": "a calculated one from the Alexandria database"}, "ground_state": {"method": "r²SCAN", "program": "dft", "energy_above_hull_meV_per_atom": 29, "magnetic_order": "ferromagnetic"}, "notes_on_the_results": {"notes": ["The plasma frequency is 4.92 eV in the ab plane and 3.68 along c, with a root mean square of 4.54.", "The resistivity times λ is 14.0 × 10⁻¹⁶ Ω m² in the ab plane and 23.4 along c, with a harmonic mean of 16.1.", "The mean plasma frequency is 4.17 eV for the majority spin and 1.81 eV for the minority spin, which add in squares. In these sums the two spins have 0.18 and 0.12 states per eV and atom, with root-mean-square velocities of 7.26 and 3.77 × 10⁵ m/s. With one relaxation time, the current's spin polarisation is 68%, in favour of the majority spin."]}, "run_times": {"this_property": ["r²SCAN single point with band energies, 12 runs (13 atoms, 640 k-points, spin-polarised): from 19 s (bands at 51 k-points) to 64 s (bands at 390 k-points) on 16 vCPUs (AMD EPYC), summing to 9.0 min.", "BoltzTraP2, band interpolation and Boltzmann transport, 5 runs (13 atoms): from 10 s (17 bands, 51 irreducible k-points) to 43 s (17 bands, 1,881 irreducible k-points) on 4 vCPUs (AMD EPYC), summing to 94 s.", "Together these used 2.5 vCPU-hours."]}}